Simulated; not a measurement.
{"formula": "CaY2Al2", "space_group": "P4/mbm", "property": "relaxed structure and formation energy", "method": {"name": "r²SCAN", "program": "dft", "known_error": "On alloys and other crystals with few anions or none in our tests, it missed measured formation enthalpies by 0.05 eV per atom and volumes by 1.5% on average. Its competing phases and elements may have used any of our builds. Put on one zero, their energies agreed within 0.13 meV per atom in nine of ten, but about one magnetic run in fifty ended in another state."}, "notes": ["A learned potential took the relaxation's first steps, and DFT finished it. No distortion of lower symmetry was looked for, except any that an order of spins or orbitals brings, so the crystal may be unstable against one.", "The hull is built from a list of measured and predicted phases of these elements, in the same method. Most of those were relaxed by a learned potential and then loosely by DFT, which in a few left the potential's cell as it was.", "In our tests the cohesive energies of 22 transition metals missed by 0.4 eV per atom on average, and a compound carries its elements' errors in proportion.", "The states at the Fermi level are averaged over about 0.1 eV.", "The formation energy is relative to fcc Ca, hcp Y (ferromagnetic in r²SCAN, unlike the real metal; the moments lower that metal by about 40 meV per Y atom) and fcc Al.", "Our list of phases has no other structure of this formula, so none was compared."], "caution": "Some of these results are doubtful; see the notes after them.", "values": {"formation_energy_eV_per_atom": -0.329, "energy_above_hull_meV_per_atom": 55, "cohesive_energy_eV_per_atom": 3.83, "band_gap_eV": 0.0, "states_at_fermi_level_per_eV_per_atom": 0.6, "unenhanced_sommerfeld_coefficient_mJ_per_K2_per_mol_of_atoms": 1.43, "density_g_per_cm3": 3.33, "volume_Å3_per_atom": 27.13, "magnetic_order": "ferromagnetic", "kind_of_order_is_decided_in_this_method": true, "net_moment_μB_per_formula_unit": 1.14, "dimensions_of_bonding": 3, "is_polar": false, "nearest_neighbours_Å": {"Al–Al": 2.74, "Y–Al": 3.13, "Ca–Al": 3.34}, "neighbours": {"Ca": "4 Al at 3.34 Å, 8 Y at 3.64 Å and 2 Ca at 3.91 Å", "Y": "6 Al (2 at 3.13 and 4 at 3.16 Å) and 4 Ca at 3.64 Å", "Al": "1 Al at 2.74 Å, 6 Y (2 at 3.13 and 4 at 3.16 Å) and 2 Ca at 3.34 Å"}, "shortest_distances_of_other_pairs_Å": {"Y–Y": 3.91}, "lowest_mixture_of_other_formulas": [{"formula": "YAl", "space_group": "Pbcm", "share_of_atoms": 0.8, "formation_energy_eV_per_atom": -0.479, "structure_is_by_analogy": true}, {"formula": "Ca", "share_of_atoms": 0.2}], "energy_above_that_mixture_meV_per_atom": 55}, "structure": {"cell": {"a": 8.332, "c": 3.907}, "sites": [["Ca", "2a", 0, 0, 0], ["Y", "4h", 0.1764, 0.6764, 0.5], ["Al", "4g", 0.3839, 0.8839, 0]], "relaxed_in": "r²SCAN", "before_relaxation": {"source": "a calculated one from the Alexandria database", "space_group": "P4/mbm", "cell": {"a": 8.4, "c": 3.832}, "sites": [["Ca", "2a", 0, 0, 0], ["Y", "4h", 0.1779, 0.6779, 0.5], ["Al", "4g", 0.3841, 0.8841, 0]]}}, "notes_on_the_results": {"notes": ["DFT often gives a metal weak moments that the real one lacks, so this one's may not be real."]}, "run_times": {"relaxation_and_ground_state": ["The learned potential PET-MAD, first guess at the structure, which DFT may not use (10 atoms): 16 s on 4 vCPUs (AMD EPYC).", "r²SCAN single point, 9 runs: from 8 s (10 atoms, 108 k-points, light settings) to 54 s (10 atoms, 108 k-points, spin-polarised, light settings) on 4 vCPUs (AMD EPYC), summing to 3.5 min.", "r²SCAN single point, 9 runs (spin-polarised): from 9 s (20 atoms, 80 k-points, light settings) to 98 s (40 atoms, 112 k-points) on 16 vCPUs (AMD EPYC), summing to 4.3 min.", "r²SCAN relaxation, 4 runs (spin-polarised): from 13 s (10 atoms, 160 k-points, 5 steps) to 3.4 min (40 atoms, 112 k-points, 5 steps) on 16 vCPUs (AMD EPYC), summing to 4.3 min.", "r²SCAN single point with band energies (10 atoms, 448 k-points, bands at 109 k-points, spin-polarised): 22 s on 16 vCPUs (AMD EPYC).", "Together these used 2.7 vCPU-hours."]}}